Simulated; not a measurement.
{"formula": "SrNi4B4", "space_group": "P4_2/n", "property": "plasma frequency and Fermi velocity", "method": {"name": "r²SCAN", "program": "The DFT code and BoltzTraP2 26.3.1", "known_error": "In our tests on 28 metals, its plasma frequencies missed the measured ones by 13% in the median and were mostly too high, most of all in the magnets Fe and FeSn, at 1.7 and 2.6 times the measured."}, "notes": ["BoltzTraP2 interpolated the bands from 1038 irreducible k-points. The sums over the Fermi surface are at 300 K, without spin–orbit coupling. The plasma frequency is Drude's, unscreened. All electrons are taken to have one mean free path λ, which isn't calculated. Correlations that make electrons heavier are left out."], "structure": {"origin_choice": 2, "cell": {"a": 7.261, "c": 3.695}, "sites": [["Sr", "2a", 0.25, 0.25, 0.25], ["Ni", "8g", 0.1093, 0.6466, 0.1562], ["B", "8g", 0.0446, 0.9194, 0.1551]], "relaxed_in": "r²SCAN", "starting_structure": "a calculated one from the Alexandria database"}, "values": {"plasma_frequency_eV": 3.6, "rms_fermi_velocity_1e5_m_per_s": 3.72, "resistivity_times_mean_free_path_1e-16_ohm_m2": 14.8, "lowest_plasma_frequency_eV": 3.23, "highest_plasma_frequency_eV": 4.24, "resistivity_times_mean_free_path_along_best_axis_1e-16_ohm_m2": 11.8, "resistivity_times_mean_free_path_along_worst_axis_1e-16_ohm_m2": 16.9}, "ground_state": {"method": "r²SCAN", "program": "dft", "energy_above_hull_meV_per_atom": 112, "magnetic_order": "none"}, "notes_on_the_results": {"notes": ["The plasma frequency is 3.23 eV in the ab plane and 4.24 along c, with a root mean square of 3.60. On their own k-mesh, these sums have 0.39 states per eV and atom at the Fermi level.", "The resistivity times λ is 16.9 × 10⁻¹⁶ Ω m² in the ab plane and 11.8 along c, with a harmonic mean of 14.8."]}, "run_times": {"this_property": ["r²SCAN single point with band energies, 8 runs (18 atoms, 224 k-points): from 9 s (bands at 63 k-points) to 33 s (bands at 519 k-points) on 16 vCPUs (Intel Xeon), summing to 3.3 min.", "BoltzTraP2, band interpolation and Boltzmann transport, 4 runs (18 atoms, 8 bands): from 3 s (63 irreducible k-points) to 7 s (1,038 irreducible k-points) on 4 vCPUs (Intel Xeon), summing to 17 s.", "Together these used 54 vCPU-minutes."]}}